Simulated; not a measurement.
{"formula": "Sc2RuSn", "space_group": "P4/mmm", "property": "relaxed structure and formation energy", "method": {"name": "r²SCAN", "program": "dft", "known_error": "On alloys and other crystals with few anions or none in our tests, it missed measured formation enthalpies by 0.05 eV per atom and volumes by 1.5% on average. Its competing phases and elements may have used any of our builds. Put on one zero, their energies agreed within 0.13 meV per atom in nine of ten, but about one magnetic run in fifty ended in another state."}, "notes": ["A learned potential took the relaxation's first steps, and DFT finished it. No distortion of lower symmetry was looked for, except any that an order of spins or orbitals brings, so the crystal may be unstable against one.", "The values with spin–orbit coupling rest on a further run, with no atom moved. All the others leave it out.", "The hull is built from a list of measured and predicted phases of these elements, in the same method. Most of those were relaxed by a learned potential and then loosely by DFT, which in a few left the potential's cell as it was.", "In our tests the cohesive energies of 22 transition metals missed by 0.4 eV per atom on average, and a compound carries its elements' errors in proportion.", "The states at the Fermi level are averaged over about 0.1 eV.", "The formation energy is relative to hcp Sc (ferromagnetic in r²SCAN, unlike the real metal; the moments lower that metal by about 40 meV per Sc atom), hcp Ru and grey Sn.", "Our list of phases has no other structure of this formula, so none was compared.", "r²SCAN puts grey tin, the reference for Sn, about 0.1 eV per atom too far below white tin, the metal (against the real difference in Mehl et al., arXiv:2010.07168). So a metal's formation energy can be about 0.1 eV too high for each Sn atom, as our fit to measured intermetallics also finds, with a wide scatter. That changes its energy above the hull only where elemental Sn is a competing phase."], "structure": {"cell": {"a": 3.227, "c": 7.58}, "sites": [["Sc", "2g", 0, 0, 0.2034], ["Ru", "1c", 0.5, 0.5, 0], ["Sn", "1d", 0.5, 0.5, 0.5]], "relaxed_in": "r²SCAN", "before_relaxation": {"source": "a calculated one from the Alexandria database", "space_group": "P4/mmm", "cell": {"a": 3.362, "c": 6.895}, "sites": [["Sc", "2g", 0, 0, 0.2179], ["Ru", "1c", 0.5, 0.5, 0], ["Sn", "1d", 0.5, 0.5, 0.5]]}}, "values": {"formation_energy_eV_per_atom": -0.646, "energy_above_hull_meV_per_atom": 34, "cohesive_energy_eV_per_atom": 5.05, "band_gap_eV": 0.0, "states_at_fermi_level_per_eV_per_atom": 0.28, "unenhanced_sommerfeld_coefficient_mJ_per_K2_per_mol_of_atoms": 0.67, "density_g_per_cm3": 6.52, "volume_Å3_per_atom": 19.73, "magnetic_order": "none", "formation_energy_with_spin_orbit_eV_per_atom": -0.645, "band_gap_with_spin_orbit_eV": 0.0, "states_at_fermi_level_with_spin_orbit_per_eV_per_atom": 0.28, "dimensions_of_bonding": 3, "is_polar": false, "nearest_neighbours_Å": {"Sc–Ru": 2.75, "Sc–Sn": 3.2}, "neighbours": {"Sc": "4 Ru at 2.75 Å, 5 Sc (1 at 3.08 and 4 at 3.23 Å) and 4 Sn at 3.20 Å", "Ru": "8 Sc at 2.75 Å and 4 Ru at 3.23 Å", "Sn": "8 Sc at 3.20 Å and 4 Sn at 3.23 Å [cuboctahedron]"}, "shortest_distances_of_other_pairs_Å": {"Ru–Sn": 3.79}, "lowest_mixture_of_other_formulas": [{"formula": "Sc6Ru5Sn", "space_group": "Immm", "share_of_atoms": 0.391, "formation_energy_eV_per_atom": -0.632, "structure_is_from": "Alexandria"}, {"formula": "Sc5Sn3", "space_group": "P6_3/mcm", "share_of_atoms": 0.348, "formation_energy_eV_per_atom": -0.753, "structure_is_from": "the Materials Project"}, {"formula": "ScRuSn", "space_group": "I4/mmm", "share_of_atoms": 0.261, "formation_energy_eV_per_atom": -0.657, "structure_is_from": "OQMD"}], "energy_above_that_mixture_meV_per_atom": 34}, "notes_on_the_results": {"notes": ["No lower state came from starting with parallel or opposed spins.", "Its electrons could fill whole bands, but these overlap the next by at least 1.42 eV."]}, "run_times": {"relaxation_and_ground_state": ["The learned potential PET-MAD, first guess at the structure, which DFT may not use (4 atoms): 21 s on 4 vCPUs (Intel Xeon).", "r²SCAN single point, 11 runs: from 6 s (4 atoms, 432 k-points, light settings) to 20 s (8 atoms, 216 k-points, spin-polarised, light settings) on 4 vCPUs (AMD EPYC), summing to 1.9 min.", "r²SCAN relaxation (4 atoms, 486 k-points, 6 steps): 11 s on 4 vCPUs (AMD EPYC).", "r²SCAN relaxation (4 atoms, 2,700 k-points, 10 steps): 17 s on 16 vCPUs (AMD EPYC).", "r²SCAN single point with band energies (4 atoms, 576 k-points, bands at 234 k-points): 11 s on 4 vCPUs (AMD EPYC).", "r²SCAN single point with density of states (4 atoms, 2,000 k-points): 20 s on 4 vCPUs (AMD EPYC).", "r²SCAN+SOC single point with density of states (4 atoms, 2,000 k-points): 23 s on 16 vCPUs (AMD EPYC).", "Together these used 22 vCPU-minutes."]}}